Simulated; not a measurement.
{"formula": "Na2DyWO4(PO4)", "space_group": "Ibca", "property": "Bader charges", "method": {"name": "r²SCAN, with Bader's analysis of the density", "program": "our DFT code", "known_error": "In our tests on ten compounds of lanthanides with 4f in the core, our DFT code's charge on the lanthanide was 0.03 to 0.08 e higher than VASP's, and no other element's differed by more."}, "notes": ["Sites are numbered by element in the order of the structure's list, and are given only where an element's atoms differ by 0.05 e or more.", "A Bader charge is not an oxidation state: in a salt it's usually smaller, and in an alloy it also counts how the atoms share the space.", "Our own script averages the atoms' charges, and gives any maximum of the density on a bond between two like atoms of a non-metal or metalloid to those atoms.", "The values leave out spin–orbit coupling.", "The remaining notes are on the crystal's structure and ground state.", "Dy is calculated as trivalent, with its 4f electrons held in the core, so their moment and levels are left out. Its PAW file is pslibrary's, regenerated with an added f projector that was set by agreement with VASP.", "The gap in r²SCAN is usually too narrow, but the 4f levels that are left out, above all Pr's and Tb's, can really lie inside a wide gap, and make the real one narrower still.", "The ground state's values with spin–orbit coupling are our DFT code's without it, plus the changes that VASP finds in r²SCAN, since our DFT code can't add it with our PAW files that hold 4f electrons in the core."], "structure": {"cell": {"a": 6.885, "b": 12.09, "c": 17.962}, "sites": [["Na", "16f", 0.0068, 0.0512, 0.1544], ["Dy", "8d", 0.25, 0.3212, 0], ["W", "8e", 0, 0.25, 0.3215], ["P", "8d", 0.25, 0.0684, 0], ["O", "16f", 0.0393, 0.1295, 0.7677], ["O", "16f", 0.0749, 0.1476, 0.0071], ["O", "16f", 0.21, 0.227, 0.3784], ["O", "16f", 0.2393, 0.0074, 0.5684]], "relaxed_in": "r²SCAN", "starting_structure": "a calculated one from the Materials Project"}, "values": {"mean_charges_e": {"Na": 0.91, "Dy": 2.29, "W": 2.94, "P": 3.88, "O": -1.36}, "charges_of_unlike_sites_e": {"O1": -1.14, "O2": -1.57, "O3": -1.17, "O4": -1.58}, "mean_basin_volumes_Å3": {"Na": 9.8, "Dy": 12.6, "W": 11.8, "P": 2.7, "O": 17.4}}, "ground_state": {"method": "r²SCAN", "program": "our DFT code", "energy_above_hull_meV_per_atom": 24, "magnetic_order_without_4f_moments": "none"}, "run_times": {"this_property": ["Our DFT code, r²SCAN single point with Bader charges (52 atoms, 72 k-points): 60 s on 16 vCPUs (AMD EPYC)."]}}